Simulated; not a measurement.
{"formula": "CaAgCrF6", "space_group": "P-31c", "property": "phonon spectrum", "method": {"name": "harmonic phonons by finite displacements in r²SCAN+U", "program": "Our DFT code for the forces and phonopy 4.13 for the interpolation, with our own scripts for the force constants and sums", "known_error": "In our tests of r²SCAN, 11 of 136 crystals with a measured structure had an imaginary mode, and in 7 crystals whose lowest mode was at 20i to 73i cm⁻¹, VASP's lay within 9 cm⁻¹ of it."}, "notes": ["The force constants are from frozen waves at 4 distinct wavevectors, on a superlattice that is at least 11 Å across.", "The LO–TO splitting is from Born charges and ε∞ found by perturbation theory in our DFT code with PBEsol+U, on the crystal as relaxed in PBEsol+U, with a U of 2.8 eV on Cr, so the longitudinal modes and the highest frequency are less sure than the rest.", "The optical frequencies at Γ are without the shift of the longitudinal modes.", "The zone's boundary is listed only where a wave doubles the cell.", "The dispersion's lines are in the reciprocal axes of the conventional cell, and run from Γ up to the wave that doubles the primitive cell. A point with * is interpolated, which is least sure for the lowest branches, and can make a real mode imaginary. At ζ = 0 the longitudinal modes have their shift for that direction. A mode with * that lies below the lowest calculated one may be the interpolation's own error.", "A negative frequency is an imaginary one.", "The remaining notes are on the crystal's structure and ground state.", "In our tests on five chlorides and bromides, the gap in r²SCAN with a U was up to 1.5 eV too narrow. We have tested no fluoride, whose gap may be several eV too narrow.", "r²SCAN+U can choose the wrong magnetic order, or give one to a crystal that really has none."], "caution": "Some of these results are doubtful; see the notes after them.", "structure": {"cell": {"a": 5.682, "c": 9.343}, "sites": [["Ag", "2b", 0, 0, 0], ["Ca", "2c", "1/3", "2/3", 0.25], ["Cr", "2d", "2/3", "1/3", 0.25], ["F", "12i", 0.0453, 0.3896, 0.6376]], "relaxed_in": "r²SCAN+U (U = 1 eV on Cr)", "starting_structure": "a calculated one from the Alexandria database"}, "values": {"has_imaginary_modes": true, "most_imaginary_frequency_cm-1": -17, "most_imaginary_at": "M", "highest_frequency_cm-1": 586, "optical_frequencies_at_gamma_cm-1": [29, 58, 58, 77, 77, 77, 84, 100, 106, 106, 112, 116, 116, 138, 138, 204, 205, 207, 207, 219, 224, 224, 229, 264, 264, 276, 276, 291, 291, 291, 291, 315, 325, 354, 354, 360, 361, 361, 364, 417, 417, 425, 425, 490, 500, 500, 503, 503, 518, 519, 572], "highest_longitudinal_frequency_at_gamma_cm-1": 586, "frequencies_at_zone_boundary_cm-1": {"M": [-17, 34, 48, 58, 65, 67, 69, 75, 78, 79, 83, 111, 116, 122, 138, 160, 166, 166, 177, 191, 195, 196, 203, 209, 214, 222, 237, 246, 260, 265, 298, 301, 305, 313, 319, 320, 355, 358, 365, 369, 374, 380, 425, 426, 430, 437, 493, 507, 511, 517, 520, 523, 536, 576], "L": [31, 31, 48, 48, 61, 61, 69, 69, 77, 77, 101, 101, 121, 121, 151, 151, 165, 165, 187, 187, 196, 196, 199, 199, 222, 222, 241, 241, 264, 264, 299, 299, 308, 308, 320, 320, 355, 355, 367, 367, 377, 377, 421, 421, 444, 444, 494, 494, 509, 509, 523, 523, 558, 558], "A": [33, 33, 33, 33, 50, 50, 86, 86, 99, 99, 99, 99, 105, 105, 123, 123, 123, 123, 208, 208, 217, 217, 217, 217, 224, 224, 269, 269, 269, 269, 291, 291, 291, 291, 326, 326, 357, 357, 357, 357, 363, 363, 421, 421, 421, 421, 501, 501, 501, 501, 518, 518, 571, 571]}, "dispersion_cm-1": {"(ζ, 0, 0)": {"ζ = 0": [0, 0, 0, 29, 58, 58, 77, 77, 78, 84, 100, 106, 112, 113, 116, 119, 139, 139, 204, 205, 207, 213, 219, 224, 224, 229, 264, 264, 276, 288, 291, 291, 291, 293, 315, 325, 354, 354, 360, 361, 364, 392, 417, 417, 425, 427, 490, 500, 500, 503, 518, 519, 572, 586], "ζ = 1/4*": [14, 30, 38, 46, 60, 61, 74, 80, 83, 90, 95, 109, 110, 113, 127, 127, 139, 150, 188, 197, 202, 213, 216, 224, 226, 226, 248, 258, 259, 266, 295, 299, 301, 304, 316, 323, 355, 358, 359, 368, 370, 387, 421, 422, 427, 431, 489, 502, 511, 514, 521, 523, 546, 581], "ζ = 5/12*": [-19, 33, 49, 57, 64, 67, 69, 73, 77, 84, 87, 110, 114, 123, 136, 155, 158, 160, 179, 193, 196, 201, 211, 211, 214, 223, 238, 246, 260, 265, 297, 300, 304, 312, 319, 321, 355, 358, 364, 370, 374, 381, 424, 426, 429, 437, 491, 505, 516, 518, 519, 523, 534, 576], "ζ = 1/2": [-17, 34, 48, 58, 65, 67, 69, 75, 78, 79, 83, 111, 116, 122, 138, 160, 166, 166, 177, 191, 195, 196, 203, 209, 214, 222, 237, 246, 260, 265, 298, 301, 305, 313, 319, 320, 355, 358, 365, 369, 374, 380, 425, 426, 430, 437, 493, 507, 511, 517, 520, 523, 536, 576]}, "(ζ, ζ, 0)": {"ζ = 0": [0, 0, 0, 29, 58, 58, 77, 77, 78, 84, 100, 106, 112, 113, 116, 119, 139, 139, 204, 205, 207, 213, 219, 224, 224, 229, 264, 264, 276, 288, 291, 291, 291, 293, 315, 325, 354, 354, 360, 361, 364, 392, 417, 417, 425, 427, 490, 500, 500, 503, 518, 519, 572, 586], "ζ = 1/3*": [39, 39, 61, 63, 63, 67, 74, 74, 79, 81, 81, 89, 124, 139, 139, 141, 161, 161, 175, 175, 206, 206, 212, 212, 218, 221, 244, 244, 248, 248, 300, 300, 308, 308, 326, 328, 357, 360, 365, 365, 374, 374, 422, 422, 427, 447, 496, 496, 519, 522, 522, 535, 535, 560], "ζ = 1/2": [-17, 34, 48, 58, 65, 67, 69, 75, 78, 79, 83, 111, 116, 122, 138, 160, 166, 166, 177, 191, 195, 196, 203, 209, 214, 222, 237, 246, 260, 265, 298, 301, 305, 313, 319, 320, 355, 358, 365, 369, 374, 380, 425, 426, 430, 437, 493, 507, 511, 517, 520, 523, 536, 576]}, "(0, 0, ζ)": {"ζ = 0": [0, 0, 0, 58, 58, 74, 77, 77, 77, 84, 100, 106, 106, 113, 116, 116, 139, 139, 205, 207, 207, 213, 219, 224, 224, 229, 264, 264, 276, 276, 291, 291, 291, 291, 325, 325, 354, 354, 360, 361, 361, 364, 417, 417, 425, 425, 500, 500, 503, 503, 518, 519, 564, 572], "ζ = 1/4*": [17, 17, 27, 48, 48, 68, 78, 86, 86, 88, 100, 105, 105, 111, 117, 117, 133, 133, 206, 210, 210, 211, 220, 222, 222, 228, 265, 265, 274, 274, 290, 290, 292, 292, 326, 326, 355, 355, 360, 360, 361, 364, 418, 418, 424, 424, 500, 500, 502, 502, 518, 518, 567, 573], "ζ = 1/2": [33, 33, 33, 33, 50, 50, 86, 86, 99, 99, 99, 99, 105, 105, 123, 123, 123, 123, 208, 208, 217, 217, 217, 217, 224, 224, 269, 269, 269, 269, 291, 291, 291, 291, 326, 326, 357, 357, 357, 357, 363, 363, 421, 421, 421, 421, 501, 501, 501, 501, 518, 518, 571, 571]}}, "density_of_states": {"bin_width_cm-1": 40, "percent_of_modes": [3, 12, 9, 8, 6, 11, 7, 8, 7, 7, 7, 1, 8, 5, 2], "percent_imaginary": 0.2}, "mean_frequency_cm-1": null, "zero_point_energy_meV_per_atom": null, "vibrational_entropy_J_per_K_mol_atoms": null, "isochoric_heat_capacity_J_per_K_mol_atoms": null}, "ground_state": {"method": "r²SCAN+U", "program": "our DFT code", "energy_above_hull_meV_per_atom": 50, "magnetic_order": "ferromagnetic", "kind_of_order_is_decided_in_this_method": false}, "notes_on_the_results": {"notes": ["There are imaginary modes at 1 of the 4 wavevectors that were calculated. The lowest calculated mode is 17i cm⁻¹ at M. It has 42% of its kinetic energy on Ag, 31% on Ca and 26% on F. Ca moves furthest. So the crystal would probably distort at 0 K, unless zero-point motion prevents it. Heat can make such a structure stable, which harmonic phonons can't show.", "The sums over the modes don't count as values, since they need every mode to be real. With every imaginary mode, which is 0.2% of all, taken as a real one of the same size, the sums over the zone give a mean frequency of 263 cm⁻¹, a zero-point energy of 48.9 meV per atom, and at 298 K an entropy of 27.3 and a heat capacity of 21.2 J/(K·mol of atoms). The lowest gap in the spectrum runs from 166 to 173 cm⁻¹.", "The forces are those of its calculated ferromagnetic order at 0 K.", "The remaining notes are on the crystal's structure and ground state.", "The magnetic order is undecided, since the lowest states are too close to rank with confidence.", "The gap depends on the order: in r²SCAN+U and on the same k-points, another state, with opposed spins and no net moment, has a gap that is 0.22 eV wider."]}, "run_times": {"this_property": ["Our DFT code, r²SCAN+U single point (18 atoms, 96 k-points, spin-polarised): 31 s on 4 vCPUs (AMD EPYC).", "Our DFT code, r²SCAN+U single point, 47 runs (spin-polarised): from 21 s (18 atoms, 96 k-points) to 74 s (36 atoms, 48 k-points) on 16 vCPUs (AMD EPYC), summing to 39 min.", "Our DFT code, PBEsol+U single point, 2 runs (18 atoms, spin-polarised): 12 s (48 k-points) and 20 s (196 k-points) on 4 vCPUs (AMD EPYC).", "Our DFT code, PBEsol+U relaxation (18 atoms, 48 k-points, spin-polarised, 6 steps): 19 s on 4 vCPUs (AMD EPYC).", "Our DFT code, PBEsol+U single point with band energies, 3 runs (18 atoms, 196 k-points, spin-polarised): from 12 s (bands at 28 k-points) to 20 s (bands at 42 k-points) on 16 vCPUs (AMD EPYC), summing to 49 s.", "Our DFT code, PBEsol+U DFPT permittivity and Born charges with their ground state (18 atoms, 75 k-points, further k-points of its own for the field's response, spin-polarised): 32 s on 16 vCPUs (AMD EPYC).", "phonopy, phonon spectrum and thermal properties from given force constants (18 atoms): 6 s on 4 vCPUs (AMD EPYC).", "phonopy, phonon density of states from given force constants (18 atoms): 3 s on 4 vCPUs (AMD EPYC).", "phonopy, phonon dispersion from given force constants (18 atoms): 2 s on 4 vCPUs (AMD EPYC).", "Together these used 11 vCPU-hours."]}}